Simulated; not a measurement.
{"formula": "C9H8N3O5SV", "space_group": "P2_1/m", "property": "electric field gradients and quadrupole couplings", "method": {"name": "r²SCAN+rVV10", "program": "dft", "known_error": "In our tests on 74 crystals, 83 quadrupole couplings of various elements lay typically 10% from the measured ones, and within 25% four times in five, though small ones can be far off."}, "notes": ["The gradients are for atoms at rest. Vzz is the tensor's principal value of largest size. A coupling is the size of eQVzz/h, for the isotope's tabulated quadrupole moment Q (Stone, IAEA, INDC(NDS)-0833, 2021). A site's number counts its element's sites in the structure's order.", "Our tests had no ²H, and no ¹⁴N in a molecule. Where water or a CH₃, NH₃ or NH₄ group turns, a measured coupling is an average, and can be far smaller."], "caution": "Some of these results are doubtful; see the notes after them.", "structure": {"cell": {"a": 6.76, "b": 6.575, "c": 12.482, "beta": 93.68}, "sites": [["V", "2e", 0.2438, 0.25, 0.2389], ["C", "2e", 0.2833, 0.25, 0.9067], ["C", "2e", 0.3199, 0.25, 0.0175], ["C", "2e", 0.4583, 0.25, 0.4702], ["C", "2e", 0.4459, 0.25, 0.8425], ["C", "2e", 0.5208, 0.25, 0.0619], ["C", "2e", 0.6399, 0.25, 0.5248], ["C", "2e", 0.6525, 0.25, 0.3318], ["C", "2e", 0.6454, 0.25, 0.888], ["C", "2e", 0.6834, 0.25, -0.0036], ["O", "2e", 0.0822, 0.25, 0.6483], ["O", "2e", 0.1807, 0.25, 0.0859], ["O", "2e", 0.4269, 0.25, 0.7367], ["O", "4f", 0.1347, 0.0471, 0.2799], ["N", "2e", 0.466, 0.25, 0.3614], ["N", "2e", 0.528, 0.25, 0.1696], ["N", "2e", 0.6944, 0.25, 0.2271], ["H", "2e", 0.1328, 0.25, 0.8712], ["H", "2e", 0.2816, 0.25, 0.7063], ["H", "2e", 0.3164, 0.25, 0.5058], ["H", "2e", 0.6705, 0.25, 0.6106], ["H", "2e", 0.7626, 0.25, 0.833], ["H", "2e", 0.8332, 0.25, 0.0331], ["H", "4f", 0.0072, 0.1309, 0.6722], ["S", "2e", 0.8264, 0.25, 0.4379]], "relaxed_in": "r²SCAN+rVV10", "starting_structure": "a measured one from the Crystallography Open Database"}, "values": {"sites": {"V": {"Vzz_1e21_V_per_m2": 5.22, "asymmetry": 0.1, "Vzz_axis": "at 81° to its shortest bond (to O)", "isotope": "51V", "quadrupole_coupling_size_MHz": 6.56, "highest_NQR_line_MHz": 1.4}, "C1": {"Vzz_1e21_V_per_m2": 0.78, "asymmetry": 0.27}, "C2": {"Vzz_1e21_V_per_m2": -3.48, "asymmetry": 0.64}, "C3": {"Vzz_1e21_V_per_m2": -2.57, "asymmetry": 0.43}, "C4": {"Vzz_1e21_V_per_m2": -3.72, "asymmetry": 0.68}, "C5": {"Vzz_1e21_V_per_m2": -1.86, "asymmetry": 0.05}, "C6": {"Vzz_1e21_V_per_m2": -2.6, "asymmetry": 0.19}, "C7": {"Vzz_1e21_V_per_m2": -0.93, "asymmetry": 0.47}, "C8": {"Vzz_1e21_V_per_m2": 2.26, "asymmetry": 0.55}, "C9": {"Vzz_1e21_V_per_m2": 3.4, "asymmetry": 0.37}, "O1": {"Vzz_1e21_V_per_m2": -11.2, "asymmetry": 0.88, "isotope": "17O", "quadrupole_coupling_size_MHz": 6.96, "highest_NQR_line_MHz": 1.88}, "O2": {"Vzz_1e21_V_per_m2": 12.4, "asymmetry": 0.21, "isotope": "17O", "quadrupole_coupling_size_MHz": 7.67, "highest_NQR_line_MHz": 2.28}, "O3": {"Vzz_1e21_V_per_m2": 12.9, "asymmetry": 0.07, "isotope": "17O", "quadrupole_coupling_size_MHz": 8.0, "highest_NQR_line_MHz": 2.4}, "O4": {"Vzz_1e21_V_per_m2": -3.86, "asymmetry": 0.68, "isotope": "17O", "quadrupole_coupling_size_MHz": 2.39, "highest_NQR_line_MHz": 0.667}, "N1": {"Vzz_1e21_V_per_m2": 3.64, "asymmetry": 0.77, "isotope": "14N", "quadrupole_coupling_size_MHz": 1.8, "highest_NQR_line_MHz": 1.69}, "N2": {"Vzz_1e21_V_per_m2": -6.6, "asymmetry": 0.14, "isotope": "14N", "quadrupole_coupling_size_MHz": 3.26, "highest_NQR_line_MHz": 2.56}, "N3": {"Vzz_1e21_V_per_m2": -8.77, "asymmetry": 0.47, "isotope": "14N", "quadrupole_coupling_size_MHz": 4.34, "highest_NQR_line_MHz": 3.76}, "H1": {"Vzz_1e21_V_per_m2": 2.92, "asymmetry": 0.1, "isotope": "2H", "quadrupole_coupling_size_MHz": 0.201, "highest_NQR_line_MHz": 0.156}, "H2": {"Vzz_1e21_V_per_m2": 1.79, "asymmetry": 0.15, "isotope": "2H", "quadrupole_coupling_size_MHz": 0.124, "highest_NQR_line_MHz": 0.098}, "H3": {"Vzz_1e21_V_per_m2": 2.77, "asymmetry": 0.08, "isotope": "2H", "quadrupole_coupling_size_MHz": 0.192, "highest_NQR_line_MHz": 0.148}, "H4": {"Vzz_1e21_V_per_m2": 2.9, "asymmetry": 0.08, "isotope": "2H", "quadrupole_coupling_size_MHz": 0.2, "highest_NQR_line_MHz": 0.154}, "H5": {"Vzz_1e21_V_per_m2": 2.89, "asymmetry": 0.09, "isotope": "2H", "quadrupole_coupling_size_MHz": 0.2, "highest_NQR_line_MHz": 0.154}, "H6": {"Vzz_1e21_V_per_m2": 2.73, "asymmetry": 0.05, "isotope": "2H", "quadrupole_coupling_size_MHz": 0.189, "highest_NQR_line_MHz": 0.144}, "H7": {"Vzz_1e21_V_per_m2": 3.1, "asymmetry": 0.11, "isotope": "2H", "quadrupole_coupling_size_MHz": 0.215, "highest_NQR_line_MHz": 0.167}, "S": {"Vzz_1e21_V_per_m2": 15.7, "asymmetry": 0.37, "isotope": "33S", "quadrupole_coupling_size_MHz": 26.3, "highest_NQR_line_MHz": 13.5}}}, "ground_state": {"method": "r²SCAN+rVV10", "program": "dft", "energy_above_hull_meV_per_atom": 257, "magnetic_order": "none"}, "notes_on_the_results": {"notes": ["By Löwdin's projections, V's d orbitals hold 3.31 electrons, and dxy + dx²−y² − (dxz + dyz)/2 − dz² is +0.19, with z along the axis of Vzz. These counts move charge from anions to cations, so they compare only between sites with like neighbours, and to about 0.03 electron. A positive imbalance makes Vzz more positive, but uneven p orbitals, which aren't counted, often outweigh it.", "Where the asymmetry is near 1, Vzz's sign and axis say little.", "The remaining notes are on the crystal's structure and ground state.", "Its volume ends 6% smaller than in the measured structure from which it began. The calculation leaves out thermal and zero-point expansion.", "In our tests on crystals of molecules, so narrow a gap in r²SCAN+rVV10 was typically 25 to 40% narrower than HSE06's."]}, "run_times": {"this_property": ["r²SCAN+rVV10 single point with electric field gradients (54 atoms, 72 k-points): 35 s on 16 vCPUs (Intel Xeon).", "r²SCAN+rVV10 single point (54 atoms, 72 k-points): 44 s on 16 vCPUs (Intel Xeon).", "Together these used 21 vCPU-minutes."]}}